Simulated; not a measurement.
{"formula": "Hf2CrB2", "space_group": "P4/mbm", "property": "relaxed structure and formation energy", "method": {"name": "r²SCAN", "program": "dft", "known_error": "On magnetic metals in our tests, it missed measured formation enthalpies by 0.08 eV per atom and volumes by 2% on average. Its competing phases and elements may have used any of our builds. Put on one zero, their energies agreed within 0.13 meV per atom in nine of ten, but about one magnetic run in fifty ended in another state."}, "notes": ["A learned potential took the relaxation's first steps, and DFT finished it. No distortion of lower symmetry was looked for, except any that an order of spins or orbitals brings, so the crystal may be unstable against one.", "The values with spin–orbit coupling rest on a further run, with no atom moved and the spins started along c. All the others leave it out.", "The hull is built from a list of measured and predicted phases of these elements, in the same method. Most of those were relaxed by a learned potential and then loosely by DFT, which in a few left the potential's cell as it was.", "In our tests the cohesive energies of 22 transition metals missed by 0.4 eV per atom on average, and a compound carries its elements' errors in proportion.", "The states at the Fermi level are averaged over about 0.1 eV.", "Our list of phases has no other structure of this formula, so none was compared.", "r²SCAN puts the magnetic metals Cr, Fe and Co too low in energy beside many of their compounds, so one that has been made can seem unstable, most of all where that element is among its competing phases. In our tests, the formation energies of CoSb, Co₂P, Zr₂Co, HfCo₂, FeGe, FeSi and Cr₃Si lay about 0.1 to 0.2 eV per atom above measured ones, but those of Pt's alloys with Cr or Fe (CrPt₃, FePt, FePt₃ and Fe₃Pt) lay about as far below.", "r²SCAN can give a metal moments that are too large, or that the real one lacks, and can choose the wrong order."], "structure": {"cell": {"a": 6.138, "c": 3.384}, "sites": [["Hf", "4g", 0.1813, 0.6813, 0], ["Cr", "2b", 0, 0, 0.5], ["B", "4h", 0.3929, 0.8929, 0.5]], "relaxed_in": "r²SCAN", "before_relaxation": {"source": "a calculated one from the Alexandria database", "space_group": "P4/mbm", "cell": {"a": 6.144, "c": 3.361}, "sites": [["Hf", "4g", 0.1848, 0.6848, 0], ["Cr", "2b", 0, 0, 0.5], ["B", "4h", 0.3946, 0.8946, 0.5]]}}, "values": {"formation_energy_eV_per_atom": -0.593, "energy_above_hull_meV_per_atom": 49, "cohesive_energy_eV_per_atom": 6.31, "band_gap_eV": 0.0, "states_at_fermi_level_per_eV_per_atom": 0.4, "unenhanced_sommerfeld_coefficient_mJ_per_K2_per_mol_of_atoms": 0.94, "density_g_per_cm3": 11.22, "volume_Å3_per_atom": 12.75, "magnetic_order": "antiferromagnetic", "kind_of_order_is_decided_in_this_method": true, "net_moment_μB_per_formula_unit": 0.0, "formation_energy_with_spin_orbit_eV_per_atom": -0.596, "band_gap_with_spin_orbit_eV": 0.0, "states_at_fermi_level_with_spin_orbit_per_eV_per_atom": 0.4, "dimensions_of_bonding": 3, "is_polar": false, "nearest_neighbours_Å": {"B–B": 1.86, "Hf–B": 2.49, "Cr–B": 2.5}, "neighbours": {"Hf": "6 B (4 at 2.49 and 2 at 2.50 Å), 4 Cr at 2.82 Å and 7 Hf (1 at 3.15, 4 at 3.18 and 2 at 3.38 Å)", "Cr": "4 B at 2.50 Å and 8 Hf at 2.82 Å", "B": "1 B at 1.86 Å, 6 Hf (4 at 2.49 and 2 at 2.50 Å) and 2 Cr at 2.50 Å"}, "shortest_distances_of_other_pairs_Å": {"Cr–Cr": 3.38}, "lowest_mixture_of_other_formulas": [{"formula": "HfB2", "space_group": "P6/mmm", "share_of_atoms": 0.6, "formation_energy_eV_per_atom": -1.07, "structure_is_from": "the Materials Project"}, {"formula": "Cr", "share_of_atoms": 0.2}, {"formula": "Hf", "share_of_atoms": 0.2}], "energy_above_that_mixture_meV_per_atom": 49}, "notes_on_the_results": {"notes": ["The formation energy is relative to hcp Hf, antiferromagnetic bcc Cr and α-rhombohedral B."]}, "run_times": {"relaxation_and_ground_state": ["The learned potential PET-OMat, first guess at the structure, which DFT may not use (10 atoms): 10 s on 4 vCPUs (AMD EPYC).", "r²SCAN single point, 11 runs (10 atoms): from 8 s (350 k-points, light settings) to 44 s (300 k-points, spin-polarised, light settings) on 4 vCPUs, summing to 3.6 min.", "r²SCAN single point, 12 runs (spin-polarised): from 16 s to 50 s (both of those: 20 atoms, 192 k-points, light settings) on 16 vCPUs, summing to 5.9 min.", "r²SCAN relaxation, 5 runs (spin-polarised): from 16 s (10 atoms, 300 k-points, 6 steps) to 36 s (20 atoms, 126 k-points, 10 steps) on 16 vCPUs, summing to 1.9 min.", "r²SCAN single point with band energies (20 atoms, 320 k-points, bands at 108 k-points, spin-polarised): 63 s on 16 vCPUs (Intel Xeon).", "r²SCAN single point with density of states (20 atoms, 5×5×5 k-mesh, 10×10×10 k-mesh for the density of states, spin-polarised): 22 s on 16 vCPUs (AMD EPYC).", "r²SCAN+SOC single point with density of states (20 atoms, 5×5×5 k-mesh, 10×10×10 k-mesh for the density of states): 2.8 min on 16 vCPUs (Intel Xeon).", "Together these used 3.5 vCPU-hours."]}}